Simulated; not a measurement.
{"formula": "Sc3Rh4Zn", "space_group": "R-3m", "property": "relaxed structure and formation energy", "method": {"name": "r²SCAN", "program": "dft", "known_error": "On alloys and other crystals with few anions or none in our tests, it missed measured formation enthalpies by 0.05 eV per atom and volumes by 1.5% on average. Its competing phases and elements may have used any of our builds. Put on one zero, their energies agreed within 0.13 meV per atom in nine of ten, but about one magnetic run in fifty ended in another state."}, "notes": ["A learned potential took the relaxation's first steps, and DFT finished it. No distortion of lower symmetry was looked for, except any that an order of spins or orbitals brings, so the crystal may be unstable against one.", "The hull is built from a list of measured and predicted phases of these elements, in the same method. Most of those were relaxed by a learned potential and then loosely by DFT, which in a few left the potential's cell as it was.", "In our tests the cohesive energies of 22 transition metals missed by 0.4 eV per atom on average, and a compound carries its elements' errors in proportion.", "The states at the Fermi level are averaged over about 0.1 eV.", "A label such as Sc1 counts that element's sites, in the structure's order.", "The formation energy is relative to hcp Sc (ferromagnetic in r²SCAN, unlike the real metal; the moments lower that metal by about 40 meV per Sc atom), fcc Rh and hcp Zn.", "Our list of phases has no other structure of this formula, so none was compared."], "values": {"formation_energy_eV_per_atom": -0.966, "energy_above_hull_meV_per_atom": 5, "cohesive_energy_eV_per_atom": 5.38, "band_gap_eV": 0.0, "states_at_fermi_level_per_eV_per_atom": 0.27, "unenhanced_sommerfeld_coefficient_mJ_per_K2_per_mol_of_atoms": 0.63, "density_g_per_cm3": 8.13, "volume_Å3_per_atom": 15.62, "magnetic_order": "none", "dimensions_of_bonding": 3, "is_polar": false, "nearest_neighbours_Å": {"Sc–Rh": 2.62, "Rh–Zn": 2.71}, "neighbours": {"Sc1": "8 Rh (2 at 2.70 and 6 at 2.74 Å) and 6 Sc at 3.22 Å", "Sc2": "8 Rh at 2.62 to 2.86 Å, 3 Zn at 3.08 Å and 3 Sc at 3.22 Å", "Rh1": "5 Sc (1 at 2.62, 3 at 2.69 and 1 at 2.70 Å), 3 Zn at 2.74 Å and 6 Rh (3 at 3.13 and 3 at 3.17 Å)", "Rh2": "1 Zn at 2.71 Å, 7 Sc (3 at 2.74, 3 at 2.77 and 1 at 2.86 Å) and 6 Rh (3 at 3.13 and 3 at 3.17 Å)", "Zn": "8 Rh (2 at 2.71 and 6 at 2.74 Å) and 6 Sc at 3.08 Å"}, "lowest_mixture_of_other_formulas": [{"formula": "Sc2Rh3Zn", "space_group": "P-3m1", "share_of_atoms": 0.75, "formation_energy_eV_per_atom": -0.936, "structure_is_from": "Alexandria"}, {"formula": "ScRh", "space_group": "Pm-3m", "share_of_atoms": 0.25, "formation_energy_eV_per_atom": -1.075, "structure_is_from": "the Materials Project"}], "energy_above_that_mixture_meV_per_atom": 5}, "structure": {"cell": {"a": 4.459, "c": 21.781}, "sites": [["Sc", "3a", 0, 0, 0], ["Sc", "6c", 0, 0, 0.2443], ["Rh", "6c", 0, 0, 0.1241], ["Rh", "6c", 0, 0, 0.3758], ["Zn", "3b", 0, 0, 0.5]], "relaxed_in": "r²SCAN", "before_relaxation": {"source": "a calculated one from the Alexandria database", "space_group": "R-3m", "cell": {"a": 4.491, "c": 21.966}, "sites": [["Sc", "3a", 0, 0, 0], ["Sc", "6c", 0, 0, 0.2447], ["Rh", "6c", 0, 0, 0.124], ["Rh", "6c", 0, 0, 0.3757], ["Zn", "3b", 0, 0, 0.5]]}}, "notes_on_the_results": {"notes": ["The relaxed crystal is itself among the listed phases, one from Alexandria.", "No lower state came from starting with parallel spins."]}, "run_times": {"relaxation_and_ground_state": ["The learned potential PET-MAD, first guess at the structure, which DFT may not use (8 atoms): 12 s on 4 vCPUs (Intel Xeon).", "r²SCAN single point, 5 runs (8 atoms): from 8 s (256 k-points, light settings) to 17 s (864 k-points) on 4 vCPUs (AMD EPYC), summing to 57 s.", "r²SCAN relaxation (8 atoms, 338 k-points, 5 steps): 18 s on 4 vCPUs (AMD EPYC).", "r²SCAN single point with band energies (8 atoms, 392 k-points, bands at 180 k-points): 19 s on 4 vCPUs (AMD EPYC).", "Together these used 7.1 vCPU-minutes."]}}